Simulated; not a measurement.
{"formula": "Sr2YPt4Zn3", "space_group": "P-4m2", "property": "plasma frequency and Fermi velocity", "method": {"name": "r²SCAN", "program": "The DFT code and BoltzTraP2 26.3.1", "known_error": "In our tests on 28 metals, its plasma frequencies missed the measured ones by 13% in the median and were mostly too high, most of all in the magnets Fe and FeSn, at 1.7 and 2.6 times the measured."}, "notes": ["BoltzTraP2 interpolated the bands from 252 irreducible k-points. The sums over the Fermi surface are at 300 K, without spin–orbit coupling. The plasma frequency is Drude's, unscreened. All electrons are taken to have one mean free path λ, which isn't calculated. Correlations that make electrons heavier are left out."], "structure": {"cell": {"a": 4.293, "c": 11.398}, "sites": [["Sr", "2g", 0, 0.5, 0.2771], ["Y", "1a", 0, 0, 0], ["Pt", "1c", 0.5, 0.5, 0.5], ["Pt", "1d", 0, 0, 0.5], ["Pt", "2g", 0, 0.5, 0.8461], ["Zn", "1b", 0.5, 0.5, 0], ["Zn", "2g", 0, 0.5, 0.6208]], "relaxed_in": "r²SCAN", "starting_structure": "a calculated one from the Alexandria database"}, "values": {"plasma_frequency_eV": 3.72, "rms_fermi_velocity_1e5_m_per_s": 4.65, "resistivity_times_mean_free_path_1e-16_ohm_m2": 19.3, "lowest_plasma_frequency_eV": 3.44, "highest_plasma_frequency_eV": 3.86, "resistivity_times_mean_free_path_along_best_axis_1e-16_ohm_m2": 18.7, "resistivity_times_mean_free_path_along_worst_axis_1e-16_ohm_m2": 20.8}, "ground_state": {"method": "r²SCAN", "program": "dft", "energy_above_hull_meV_per_atom": 74, "magnetic_order": "none"}, "notes_on_the_results": {"notes": ["The plasma frequency is 3.86 eV in the ab plane and 3.44 along c, with a root mean square of 3.72. On their own k-mesh, these sums have 0.52 states per eV and atom at the Fermi level.", "The resistivity times λ is 18.7 × 10⁻¹⁶ Ω m² in the ab plane and 20.8 along c, with a harmonic mean of 19.3."]}, "run_times": {"this_property": ["r²SCAN single point with band energies (10 atoms, 256 k-points, bands at 50 k-points): 30 s on 4 vCPUs (AMD EPYC).", "r²SCAN single point with band energies, 4 runs (10 atoms, 256 k-points): from 12 s (bands at 105 k-points) to 33 s (bands at 320 k-points) on 16 vCPUs (AMD EPYC), summing to 93 s.", "BoltzTraP2, band interpolation and Boltzmann transport, 3 runs (10 atoms, 7 bands): from 10 s (50 irreducible k-points) to 12 s (252 irreducible k-points) on 4 vCPUs (AMD EPYC), summing to 32 s.", "Together these used 29 vCPU-minutes."]}}